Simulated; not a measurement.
{"formula": "MgAu6Al5", "space_group": "Cmmm", "property": "Bader charges", "method": {"name": "r²SCAN, with Bader's analysis of the density", "program": "our DFT code", "known_error": "In our tests on over 100 crystals, our DFT code's and VASP's mean charges of an element differed by 0.01 e in the median, and by about 0.3 e at most, in perchlorates, where our DFT code's match a calculation with all the electrons."}, "notes": ["Sites are numbered by element in the order of the structure's list, and are given only where an element's atoms differ by 0.05 e or more.", "A Bader charge is not an oxidation state: in a salt it's usually smaller, and in an alloy it also counts how the atoms share the space.", "Our own script averages the atoms' charges, and gives any maximum of the density on a bond between two like atoms of a non-metal or metalloid to those atoms.", "Electrons between the atoms, as in an electride, count as an atom's unless the density has a maximum there.", "The values leave out spin–orbit coupling."], "structure": {"cell": {"a": 4.462, "b": 13.441, "c": 6.516}, "sites": [["Mg", "2a", 0, 0, 0], ["Au", "4l", 0, 0.5, 0.2646], ["Au", "8n", 0, 0.1711, 0.2489], ["Al", "2d", 0, 0, 0.5], ["Al", "4i", 0, 0.3383, 0], ["Al", "4j", 0, 0.3333, 0.5]], "relaxed_in": "r²SCAN", "starting_structure": "a calculated one from the Alexandria database"}, "values": {"mean_charges_e": {"Mg": 1.65, "Au": -1.77, "Al": 1.79}, "charges_of_unlike_sites_e": {"Au1": -1.85, "Au2": -1.73, "Al1": 1.77, "Al2": 1.74, "Al3": 1.86}, "mean_basin_volumes_Å3": {"Mg": 5.4, "Au": 25.5, "Al": 7.4}}, "ground_state": {"method": "r²SCAN", "program": "our DFT code", "energy_above_hull_meV_per_atom": 125, "magnetic_order": "none"}, "run_times": {"this_property": ["Our DFT code, r²SCAN single point with Bader charges (12 atoms, 480 k-points): 21 s on 16 vCPUs (Intel Xeon)."]}}